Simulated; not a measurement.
{"formula": "FeNiRh4Al2", "space_group": "P4/mmm", "property": "surface energy and work function", "of": {"face": "(1 0 1)", "termination": "half a plane of FeNi, with 2 Rh at 0.86 Å beneath it as cut"}, "method": {"name": "r²SCAN on a slab", "program": "dft", "known_error": "In our r²SCAN tests on four faces of Fe and Ni, work functions were 0.25 to 1.0 eV too low, and Fe's mean surface energy matched measurement; other magnets' are untested."}, "notes": ["The slab was started in the crystal's magnetic order, and no other was tried at the face.", "The surface stress is rough: in our test on one face of a metal, it went from 0.8 to 1.9 N/m with the mesh and the thickness.", "The moments are sizes, for each element's outermost atoms, however deep those lie. Each is within a sphere whose radius is about 0.4 of its atom's shortest bond, so a change in that bond at the face changes the value by that alone.", "The cut leaves half of one plane on each side, and a face that ends in a whole plane can have very different values.", "The cut breaks 19.7 Rh–Rh (2.96 to 2.99 Å), 13.1 Fe–Rh (2.57 Å), 13.1 Ni–Rh (2.57 Å), 13.1 Rh–Al (2.57 Å), 9.8 Fe–Al (2.97 Å) and 9.8 Ni–Al (2.97 Å) bonds per nm², for the two new faces together.", "The slab is bare and stoichiometric. A learned potential (PET-OMat) chose its cut and starting positions, from which r²SCAN relaxed it. A reconstruction may have been missed, and no other thickness was tried.", "The remaining notes are on the crystal's structure and ground state.", "r²SCAN can give a metal moments that are too large, or that the real one lacks, and can choose the wrong order."], "values": {"surface_energy_J_per_m2": 2.55, "work_function_eV": 4.18, "tensile_surface_stress_averaged_over_directions_N_per_m": 2.0, "outer_atoms_move_out_from_slab_middle_A": {"Ni": -0.16, "Fe": -0.16}, "moment_within_spheres_of_topmost_atoms_μB": {"Ni": 1.08, "Fe": 3.39, "Rh": 0.49}, "their_moment_within_spheres_in_the_crystal_μB": {"Ni": 1.06, "Fe": 3.44, "Rh": 0.56}}, "structure": {"cell": {"a": 4.195, "c": 5.949}, "sites": [["Fe", "1a", 0, 0, 0], ["Ni", "1d", 0.5, 0.5, 0.5], ["Rh", "4i", 0, 0.5, 0.2489], ["Al", "1b", 0, 0, 0.5], ["Al", "1c", 0.5, 0.5, 0]], "relaxed_in": "r²SCAN", "starting_structure": "a calculated one from the Open Quantum Materials Database", "slab": {"atoms": 48, "thickness_A": 10.3, "surface_cell": {"a": 7.28, "b": 8.39, "gamma": 90.0}}}, "ground_state": {"method": "r²SCAN", "program": "dft", "energy_above_hull_meV_per_atom": 0, "magnetic_order": "ferromagnetic"}, "notes_on_the_results": {"notes": ["Another cut of this face gives 2.57 J/m², as the mean of its two sides.", "Another cut of this face gives 2.63 J/m², as the mean of its two sides."]}, "run_times": {"this_property": ["The learned potential PET-OMat, first guess at the structure, which DFT may not use (8 atoms): 16 s on 4 vCPUs (Intel Xeon).", "The learned potential PET-OMat, screening and relaxations of candidate slabs, 3 runs (at most 96 atoms): from 36 s (1 face) to 2.1 min (13 faces) on 16 vCPUs (AMD EPYC), summing to 3.3 min.", "r²SCAN relaxation in a fixed cell, 5 runs (spin-polarised, cell with vacuum): from 59 s (16 atoms, 81 k-points, 4 steps) to 8.3 min (48 atoms, 25 k-points, 5 steps) on 16 vCPUs, summing to 16 min.", "r²SCAN single point, 9 runs (spin-polarised): from 11 s (8 atoms, 1,859 k-points) to 6.5 min (24 atoms, 104 k-points, cell with vacuum) on 16 vCPUs, summing to 24 min.", "Together these used 11 vCPU-hours.", "These runs were for 5 cuts of its faces together."]}}